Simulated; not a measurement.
{"formula": "In2CrSe4", "space_group": "Imma", "property": "band gap", "method": {"name": "HSE06, without phonons or spin–orbit coupling", "program": "dft", "known_error": "In our tests HSE06 left no gap in two magnets that are measured to have one of about 1 eV or more."}, "notes": ["The calculation keeps the crystal's symmetry, so it could miss a gap that needs orbitals or charges to order, or atoms to pair.", "The remaining notes are on the crystal's structure and ground state.", "Without a U, r²SCAN+rVV10 can turn an insulating sulfide or selenide with moments into a metal, as r²SCAN did GaV₄S₈ in our tests, though most such metals had no gap in HSE06 either.", "r²SCAN+rVV10 can give a metal moments that are too large, or that the real one lacks, and can choose the wrong order."], "structure": {"cell": {"a": 7.904, "b": 8.06, "c": 10.971}, "sites": [["In", "4a", 0, 0, 0], ["In", "4e", 0, 0.25, 0.6344], ["Cr", "4c", 0.25, 0.25, 0.25], ["Se", "8h", 0, 0.0362, 0.2476], ["Se", "8i", 0.2362, 0.25, 0.0141]], "relaxed_in": "r²SCAN+rVV10", "starting_structure": "a calculated one from the Alexandria database"}, "values": {"band_gap_eV": 0.0}, "ground_state": {"method": "r²SCAN+rVV10", "program": "dft", "energy_above_hull_meV_per_atom": 37, "band_gap_eV": 0.0, "magnetic_order": "ferromagnetic"}, "notes_on_the_results": {"notes": ["Neither spin has a gap at the Fermi level in HSE06."]}, "run_times": {"this_property": ["HSE06 single point with band energies (14 atoms, 48 k-points, bands at 6 k-points, spin-polarised): 57 s on 16 vCPUs (AMD EPYC).", "HSE06 single point with band energies (14 atoms, 48 k-points, bands at 6 k-points, spin-polarised): 2.9 min on 32 vCPUs (Intel Xeon).", "PBEsol+U single point, 2 runs (14 atoms, 2×2×2 k-mesh, spin-polarised): 7 to 11 s each on 4 vCPUs (Intel Xeon).", "PBEsol+U search for the lowest filling of the orbitals (14 atoms, 2×2×2 k-mesh, spin-polarised, light settings): 2.0 min on 4 vCPUs (Intel Xeon).", "Together these used 2.0 vCPU-hours."]}}